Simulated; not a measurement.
{"formula": "SrAlGe", "space_group": "P-6m2", "property": "vacancy", "of": {"defect": "Sr vacancy", "charge": 0}, "method": {"name": "r²SCAN supercell, relaxed in a fixed cell", "program": "dft", "known_error": "In 25 pure metals the vacancy's energy was 0.3 eV from the measured one on average and up to 1.1 eV off; no alloy or metallic compound was checked, and of magnetic compounds only two oxides, whose O vacancies were 0.3 and 0.9 eV too high."}, "notes": ["It is in a supercell of 54 atoms that repeats every 9.5 Å.", "Its cell was run without spin, so no moment was looked for.", "In the compound the chemical potential of Sr is at most its element's, and wherever it is lower, the vacancy costs less by as much."], "structure": {"cell": {"a": 4.298, "c": 4.772}, "sites": [["Sr", "1a", 0, 0, 0], ["Al", "1d", "1/3", "2/3", 0.5], ["Ge", "1f", "2/3", "1/3", 0.5]], "relaxed_in": "r²SCAN", "starting_structure": "a calculated one from the Materials Project"}, "values": {"formation_energy_with_its_atom_put_in_its_element_eV": 2.11, "the_same_with_no_atom_moved_eV": 2.68, "element_as": "fcc Sr (space group Fm-3m, ferromagnetic in r²SCAN, unlike the real metal; the moments lower that metal by about 8 meV per Sr atom)", "change_of_net_moment_muB": null}, "ground_state": {"method": "r²SCAN", "program": "dft", "energy_above_hull_meV_per_atom": 0, "magnetic_order": "none"}, "notes_on_the_results": {"notes": ["Relaxing moves the nearest atoms: 6 Al by 0.62 Å inwards; 6 Ge by 0.06 Å outwards. The distances that shorten by 0.4 Å or more, to under 3.6 Å, are 3 Al–Al from 4.77 to 3.30 Å.", "A learned potential (PET-OMat) gave DFT its first guess. It also pushed the atoms around this vacancy to look for other minima, and the lowest that it reached in that way led DFT to a higher form. Also relaxed: the same site from a pushed guess, 0.51 eV higher (its largest move is Al's 0.11 Å). That comparison is only on the relaxation's coarser k-points."]}, "run_times": {"this_property": ["The learned potential PET-OMat, relaxations of a supercell with a vacancy (53 atoms, 1 defect position): 45 s on 16 vCPUs (AMD EPYC).", "r²SCAN relaxation in a fixed cell, 3 runs (3×3×3 k-mesh): from 34 s (53 atoms, 6 steps) to 48 s (54 atoms, 4 steps) on 16 vCPUs (AMD EPYC), summing to 2.1 min.", "r²SCAN single point, 2 runs (3 atoms): 5 s (486 k-points) and 8 s (2,700 k-points) on 4 vCPUs (AMD EPYC).", "r²SCAN single point, 3 runs: from 22 s (53 atoms, 3×3×3 k-mesh) to 90 s (54 atoms, 150 k-points) on 16 vCPUs (AMD EPYC), summing to 3.0 min.", "Together these used 96 vCPU-minutes.", "Its runs, timed or not, include those on the perfect crystal, but not any shared ones behind its element's energy."]}}